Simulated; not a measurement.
{"title": "Selective deposition: MoCl₅ [molybdenum pentachloride] on a layer of the inhibitor SiMe₃(NMe₂) [(dimethylamino)trimethylsilane] on amorphous MoO₃ with 4.1 OH per nm² (a model of molybdenum's native oxide)", "layer": {"each_molecule_binds_by": "SiMe₃(NMe₂) + H* → SiC₃H₉* + C₂H₇N", "molecules_in_the_full_cell": 4, "molecules_per_nm2": 2.7, "note": "The layer is taken as given here, whether or not it would form and last at a process's temperature."}, "notation": "A star marks what is bound to the surface, and an inhibitor's group is written as its formula in square brackets.", "series": [{"series": "Selective deposition: MoCl₅ [molybdenum pentachloride] on a layer of SiMe₃(NMe₂) [(dimethylamino)trimethylsilane] on each surface", "what_changes": "the surface"}, {"series": "Selective deposition: each precursor on a layer of SiMe₃(NMe₂) [(dimethylamino)trimethylsilane] on amorphous MoO₃ with 4.1 OH per nm² (a model of molybdenum's native oxide)", "what_changes": "the precursor"}, {"series": "Selective deposition: MoCl₅ [molybdenum pentachloride] on a layer of each inhibitor on amorphous MoO₃ with 4.1 OH per nm² (a model of molybdenum's native oxide)", "what_changes": "the inhibitor"}], "method": {"slab": "The slab is a free film of fixed area, which a learned potential quenched from the melt, gave three split water molecules on top, and annealed. r²SCAN+rVV10 then relaxed it, and found no lower form in three anneals of 2 ps from 600 K. Its lower part is held, and its back is bare. Learned potentials proposed the layer's packing. For this record DFT relaxed all but the 43 held atoms of the slab's 153 (Mo₂₄Si₄C₁₂H₃₈O₇₅), in a periodic cell of 13.00 by 13.00 Å at 120° (1.46 nm²) that is 30 Å high. Those atoms and that height are the full layer's.", "dft": "Plane-wave PAW DFT, with a cutoff of 540 eV (around which the plane waves fade out), the Γ point alone, Gaussian smearing of 0.01 eV and a dipole correction. Each gas is one molecule in a box, at the same cutoff. Structures were converged on r²SCAN+rVV10's own forces, to 0.05 eV/Å, or at worst 0.1, unless a doubt says otherwise, by our optimiser, in which a learned potential only chooses the next point. Each energy is then a single point with a search for lower electronic states, magnetic ones included. The values in HSE06-D3(BJ), optB88-vdW and rev-vdW-DF2 are such single points on r²SCAN+rVV10's structures, and not those methods' own minima or saddles.", "search": "The structures were proposed by the potential PET-MAD (PET-MAD-S 1.6, learned from r²SCAN without spin), with D3(BJ) added. For binding, the whole precursor was dropped on the layer from up to 32 starts, and the lowest were briefly annealed with the layer. A reaction's own start counts as bound too, unless the potential's way in to it has a hump that would hinder it. A lower start behind such a hump is noted, or listed as a reaction if it binds by over 1.8 eV. Each search's energies count from the lowest, in DFT, of a few forms of the layer alone, among them any lower one that it had itself made. These reactions were searched, unless a note says otherwise: the sort that is fastest on the clean face and up to two others, at the roomiest places that the layer leaves, and the likeliest of a few sorts of attack on the inhibitor. For each, the precursor was lowered into the layer from up to 32 starts, held with its bonds half made, and annealed. The lowest structures were climbed to saddles, or scanned along those bonds. Where the top was low, the precursor was also drawn back out by stages, to look for a higher point on its way in. DFT then converged the best path's top and its products, but didn't follow the path between them. A saddle has a negative curvature in DFT along the reacting bonds, and may have soft unstable motions besides. Where none was reached, the top is a structure that springs held, without the springs' energy, which can lie above or below the true saddle. Where the way in has a top too, the values are for the one whose free energy at 500 K is estimated to be higher, and each rate takes whichever is higher by its own method and temperature. A second learned potential also annealed some of the best structures, and its structure is used where DFT found that clearly lower. A lower pose or path, or another reaction altogether, may exist.", "warnings": "The optimiser's points go through the program's interface for dynamics, which can warn of a trajectory's energy whenever the search jumps to an unrelated structure. A real change of electronic state at a given structure shows against its single point, and is then listed as a doubt.", "states": "All of these are r²SCAN+rVV10's, unless a key names another method. An atom's number is its place in the cell, and a bonded neighbour is any atom within about 1.3 times the sum of the covalent radii, which at a saddle can be a mere contact. Energies count from the surface before the step, with any arriving gas far away. Atoms' moments are Hirshfeld's. A slab's gap and edges are those of the whole thin slab at its k-points, surface states and underside included, so they aren't the material's own. The dipole is the whole cell's, and is positive where its positive end is on top. The room above a site is the mean distance to the inhibitors' nearest heavy atom from points 1.5, 3 and 4.5 Å above it, each counted up to 6 Å. Positions are those of the precursor and the atoms that hold it, with the vacuum along +z.", "rates": "Rates are by transition-state theory, from each named method's energies on r²SCAN+rVV10's structures, with a value for each temperature. The spread is the range of the methods' logarithms. rev-vdW-DF2 and optB88-vdW are close kin, so their agreement shows little. Gases are ideal, with their translation, rigid rotation, symmetry number and spin. Vibrations from the clean face are r²SCAN+rVV10's harmonic ones for the same sort of state without the inhibitor, so they leave out any entropy that crowding takes. Estimated vibrations come from a rule of ours, which turns a gas's rigid motions into soft vibrations and is fitted to calculated ones, so their prefactors are only typical ones. On 919 calculated states, most of them outside that fit, it misses the free energy's thermal part by 12% on average (about 13-fold in a rate at 280 °C), and by far more with bulky ligands, so it's shifted to match a like calculated state where there is one. Every site is taken to cover 0.2 nm², to match the calculated one, to ignore its neighbours and to trap each molecule that strikes it while it's empty. Desorption follows from that by detailed balance. “At once” marks a constant over kT/h, about 10¹³ s⁻¹, where this theory fails and no spread is given. A reaction's rate is how fast an unreacted site is converted for good, if that were its only reaction. A product can fall back until its by-product leaves, or until a further step uses it up, which is assumed to take a second. Only the time that a site spends unreacted is counted, so a rate can exceed that step's. The rate includes the wait for a molecule, so it can't exceed the collisions, and methods that all reach that limit may still differ on the barrier. Tunnelling, other conformers and a weakly bound molecule's free gliding are left out, so the spread isn't the whole error. These are single steps on an ideal face, and not rates of growth."}, "known_errors": ["This method's transition states missed our check against measurements: r²SCAN+rVV10 put 18 of 19, mostly of small molecules on silicon and metals, lower against the gas than experiments do, and was off by 0.38 eV on average (76% of their mean size, or 3.7 decades in a rate at 250 °C), and rev-vdW-DF2 by 0.30 eV (59%). A second check judged r²SCAN+rVV10's mean errors by pass marks that we fixed beforehand. Its measurements are mostly of small molecules, and its desorptions mostly of weakly bound ones, near 200 K. The 55 free-energy barriers to desorption from metals were 22% off, mostly too high, which passes, but is no better than guessing one value for all (rev-vdW-DF2 was 30% off, mostly too low, and misses). Without Au and Ag r²SCAN+rVV10's error is 32%, which would miss. The 31 on bare oxides and graphite were 18% off, which passes (rev-vdW-DF2 was 29% off, and misses). The 20 prefactors of desorption were 1.5 decades off, mostly too high, which only just passes, but is no better than guessing one value for all. The 16 free-energy barriers to a first reaction on metals were 26% off, mostly too low, which misses (rev-vdW-DF2 was 26% off, mostly too low, and misses). The 14 free-energy barriers to a layer's decomposition on metals were 51% off, mostly too high, which misses, and is no better than guessing one value for all (rev-vdW-DF2 was 50% off, and misses). The worst was four times too high, in a perfect layer that left its fragments no free site, and 3 more layers gave no value. The 10 chances that a precursor reacts at a collision were 4.2 decades off, too high in 8, which misses, and is no better than guessing one value for all (rev-vdW-DF2 was 4.0 decades off, too high in 8, and misses). About half of those references are our estimates from the dose that saturates a face, whereas the calculation is for its best site. The 12 chances that H₂ or CH₄ reacts at a collision with a metal were 1.6 decades off, too high in 12, which passes (rev-vdW-DF2 was 1.0 decades off, too high in 10, and passes). The 43 full layers' densities were 27% off, which misses. On metals the outcome was right for 42 of 43 molecules that react on heating, and 18 of 27 that leave whole, which misses. Another 5 of its slowest cases hadn't ended. No rate was checked for a precursor of Mo, Ru or Hf, on a native oxide, or for any precursor on a layer.", "The layer is one packing in a small periodic cell, on an ideal slab, and a missing molecule repeats in every cell. A real layer has a range of gaps, and boundaries and dirt, and can spread aside to make room. A co-reactant can also change it, as by hydrolysing a silane's remaining ligands. So these numbers don't say whether a real film grows. No barrier in a layer has been checked against a measurement.", "Forty cases on layers were searched again, from another seed and with twice the effort. In r²SCAN+rVV10, 76 bound states moved by 0.06 eV on average (5% of the binding), and three were lower by 0.2 to 0.9 eV. 126 reactions' tops moved by 0.15 eV (13% of their mean distance from the gas's level): 12 were lower by 0.2 to 1.3 eV, and 14 higher by 0.2 to 1.0. So the fastest rate at 250 °C moved over a hundredfold on 17 of 75 faces. Both searches share their potentials and their rules for sites, and can miss the same path.", "Outside the rates, energies are electronic ones, extrapolated to no smearing, with no zero-point, thermal or entropy terms and no spin–orbit coupling. They hold for this slab and coverage, and the slab's size wasn't varied for this case.", "These are calculated steps on ideal slabs, and no forecast of whether or where a film grows, even where the methods agree. A rule that we built on such steps called 22 of 50 published cases of selective deposition rightly (44%), where always saying “no selectivity” gets 25."], "doubts": ["This is one patch of 1.5 nm² of one glass, whose sites differ from each other and from other patches'. It has a hollow about 5 Å deep. All of its Mo is Mo(VI), where a real native oxide has lower oxides and the metal beneath it, which can take or give electrons."], "on_the_full_layer": {"doubts": ["Some of these results are doubtful; see the notes after them."], "the_layer_alone": {"room_above_the_roomiest_site_Å": 3.5, "gap_eV": {"r²SCAN+rVV10": 2.3, "HSE06-D3(BJ)": 3.18}, "band_edges_from_the_vacuum_eV": {"r²SCAN+rVV10": {"highest_filled": -6.7, "lowest_empty": -4.41}, "HSE06-D3(BJ)": {"highest_filled": -7.37, "lowest_empty": -4.19}}, "dipole_e_Å": 1.48}, "binding": {"doubts": ["Some of these results are doubtful; see the notes after them."], "value": {"quantity": "adsorption energy of the whole precursor, which is negative where it binds", "eV": {"r²SCAN+rVV10": -0.71, "HSE06-D3(BJ)": -0.35, "optB88-vdW": -0.86, "rev-vdW-DF2": -0.6}, "agreement": "The slab's 4 methods with dispersion agree on the sign, and span 0.51 eV, or 72% of r²SCAN+rVV10's value."}, "held_by": "bonding of its Mo to the face's O and hydrogen bonding of its Cl to the face's H", "shortest_distances_Å": {"its Cl to the face's H": 2.12, "its Mo to the face's O": 1.81}, "height_of_its_Mo_above_the_undisturbed_layer's_highest_heavy_atom_Å": 0.3, "bader_charge_of_the_bound_molecule_e": -0.13, "notes": ["HSE06-D3(BJ)'s values are less sure, since the program warned of the bound precursor and the layer alone (dispersion reference change)."], "notes_on_the_results": {"doubts": ["The search drew one of the face's own O atoms 2.7 Å up, and the energies include that. No barrier to that was calculated."]}}, "reactions": [{"sort": "exchange of its Cl with the face's O–H", "equation": "O–H* + MoCl₅ → O–MoCl₄* + HCl"}, {"sort": "scission of its Mo–Cl bond", "equation": "MoCl₅ → MoCl₄* + Cl*"}, {"sort": "an attack across the Si–O bond that anchors the inhibitor", "equation": "O–[C₃H₉Si]* + MoCl₅ → O–MoCl₄* + [C₃H₉Si]Cl"}], "rates": {"celsius": [250, 400, 550], "gas_pressure_Pa": 10, "log10_collisions_with_a_site_per_second": [4.1, 4.1, 4.0], "the_whole_molecule": {"vibrations": "estimated", "entropy_of_adsorption_J_per_mol_K_at_400_C_and_1_bar": -182, "desorption": {"log10_rate_constant_per_second": {"r²SCAN+rVV10": [11.9, "at once", "at once"], "rev-vdW-DF2": [13.0, "at once", "at once"], "optB88-vdW": [10.5, 12.0, 13.0], "HSE06-D3(BJ)": ["at once", "at once", "at once"]}}, "log10_share_of_sites_taken_if_it_did_not_react": {"r²SCAN+rVV10": [-7.8, -9.1, -9.9], "rev-vdW-DF2": [-8.9, -9.9, -10.6], "optB88-vdW": [-6.3, -7.9, -8.9], "HSE06-D3(BJ)": [-11.3, -11.8, -12.1], "spread": [5.0, 3.9, 3.2]}}, "reactions": [{"equation": "O–H* + MoCl₅ → O–MoCl₄* + HCl"}, {"equation": "MoCl₅ → MoCl₄* + Cl*"}, {"equation": "O–[C₃H₉Si]* + MoCl₅ → O–MoCl₄* + [C₃H₉Si]Cl, where the inhibitor's group is in square brackets", "vibrations": "estimated", "over_its_transition_state_from_the_bound_molecule": {"log10_prefactor_per_second_at_400_C": 13.2, "log10_rate_constant_per_second": {"r²SCAN+rVV10": [-14.6, -8.4, -4.5], "rev-vdW-DF2": [-13.5, -7.6, -3.8], "optB88-vdW": [-13.5, -7.6, -3.8], "HSE06-D3(BJ)": [-9.8, -4.7, -1.4], "spread": [4.8, 3.7, 3.1]}}, "log10_rate_per_site_per_second_if_it_were_the_only_reaction": {"r²SCAN+rVV10": [-22.4, -17.5, -14.3], "rev-vdW-DF2": [-22.4, -17.5, -14.4], "optB88-vdW": [-19.8, -15.5, -12.7], "HSE06-D3(BJ)": [-21.0, -16.4, -13.5], "spread": [2.6, 2.0, 1.7]}}]}, "notes_on_the_results": {"doubts": ["D3's coefficients for Mo switch near these structures, by a step of about 0.18 eV for each such atom, so HSE06-D3(BJ)'s values are less sure."]}}, "on_the_layer_with_one_molecule_missing": {"doubts": ["Some of these results are doubtful; see the notes after them."], "the_layer_alone": {"room_above_the_roomiest_site_Å": 3.6, "gap_eV": {"r²SCAN+rVV10": 2.31, "HSE06-D3(BJ)": 3.18}, "band_edges_from_the_vacuum_eV": {"r²SCAN+rVV10": {"highest_filled": -7.13, "lowest_empty": -4.82}, "HSE06-D3(BJ)": {"highest_filled": -7.79, "lowest_empty": -4.61}}, "dipole_e_Å": 1.19}, "binding": {"value": {"quantity": "adsorption energy of the whole precursor, which is negative where it binds", "eV": {"r²SCAN+rVV10": -1.19, "HSE06-D3(BJ)": -1.26, "optB88-vdW": -1.36, "rev-vdW-DF2": -1.03}, "agreement": "The slab's 4 methods with dispersion agree on the sign, and span 0.33 eV, or 28% of r²SCAN+rVV10's value."}, "held_by": "bonding of its Mo to the face's O", "shortest_distances_Å": {"its Mo to the face's O": 2.17}, "height_of_its_Mo_above_the_undisturbed_layer's_highest_heavy_atom_Å": -1.4, "bader_charge_of_the_bound_molecule_e": -0.06, "notes": ["HSE06-D3(BJ)'s values are less sure, since the program warned of the bound precursor and the layer alone (dispersion reference change)."]}, "reactions": [{"sort": "exchange of its Cl with the face's O–H", "equation": "O–H* + MoCl₅ → O–MoCl₄* + HCl"}, {"sort": "scission of its Mo–Cl bond", "equation": "MoCl₅ → MoCl₄* + Cl*"}, {"sort": "an attack across the Si–O bond that anchors the inhibitor", "equation": "O–[C₃H₉Si]* + MoCl₅ → O–MoCl₄* + [C₃H₉Si]Cl", "outcome": "DFT converged a saddle, which in the learned potential leads from the whole precursor to the products. On the way in between the inhibitors, the potential found no hump that lay above both its own top of the reaction and a level 1.1 eV under the gas.", "doubts": ["Some of these results are doubtful; see the notes after them."], "values": [{"quantity": "energy of the saddle, from the layer and the gas apart", "eV": {"r²SCAN+rVV10": 1.71, "HSE06-D3(BJ)": 1.72, "optB88-vdW": 1.55, "rev-vdW-DF2": 1.71}, "agreement": "The slab's 4 methods with dispersion agree on the sign, and span 0.17 eV, or 10% of r²SCAN+rVV10's value."}, {"quantity": "barrier, from the bound precursor to the saddle", "eV": {"r²SCAN+rVV10": 2.9, "HSE06-D3(BJ)": 2.98, "optB88-vdW": 2.91, "rev-vdW-DF2": 2.74}, "agreement": "The slab's 4 methods with dispersion span 0.24 eV, or 8% of r²SCAN+rVV10's value."}, {"quantity": "reaction energy with all the products on the surface, from the layer and the gas apart", "eV": {"r²SCAN+rVV10": -0.01, "HSE06-D3(BJ)": -0.33, "optB88-vdW": -0.19, "rev-vdW-DF2": -0.1}, "agreement": "The slab's 4 methods with dispersion agree on the sign, and span 0.32 eV."}, {"quantity": "reaction energy with its last product in the gas, from the layer and the gas apart", "eV": {"r²SCAN+rVV10": 0.45, "HSE06-D3(BJ)": 0.37, "optB88-vdW": 0.45, "rev-vdW-DF2": 0.3}, "agreement": "The slab's 4 methods with dispersion agree on the sign, and span 0.15 eV, or 33% of r²SCAN+rVV10's value."}], "notes": ["HSE06-D3(BJ)'s values are less sure, since the program warned of the reaction's top, the products on the surface, the surface without what leaves and the layer alone (dispersion reference change, gap may close)."], "states": [{"state": "the reaction's top", "energy_eV": 1.71, "lengths_Å": {"Si129–Cl143": 2.47, "Mo142–O97": 2.11, "Si129–O97": 2.34, "Mo142–Cl143": 2.4}, "height_of_its_Mo_above_the_undisturbed_layer's_highest_heavy_atom_Å": 0.0, "other_changes_among_the_surface's_own_bonds": "O19–Mo73 parted", "bonded_neighbours_Å": {"O97": "Mo73 1.93, Mo142 2.11", "Si129": "C130 1.85, C138 1.86, C134 1.87, Cl143 2.47", "Mo142": "O97 2.11, Cl144 2.28, Cl146 2.29, Cl145 2.29, Cl147 2.30, Cl143 2.40", "Cl143": "Mo142 2.40, Si129 2.47"}, "bader_charges_e": {"O97": -1.14, "Si129": 2.84, "Mo142": 2.19, "Cl143": -0.57}, "moments_muB": {"cell": 1.0, "Mo142": 0.8}, "gap_eV": {"r²SCAN+rVV10": 0.6, "HSE06-D3(BJ)": 1.73}, "dipole_e_Å": 0.91}, {"state": "the products on the surface", "energy_eV": -0.01, "lengths_Å": {"Si129–Cl143": 2.08, "Mo142–O97": 1.66, "Si129–O97": 4.79, "Mo142–Cl143": 4.99}, "height_of_its_Mo_above_the_undisturbed_layer's_highest_heavy_atom_Å": 0.6, "other_changes_among_the_surface's_own_bonds": "O23–H98 formed, and O56–H98 parted", "bonded_neighbours_Å": {"O97": "Mo142 1.66", "Si129": "C134 1.86, C138 1.86, C130 1.86, Cl143 2.08", "Mo142": "O97 1.66, Cl145 2.28, Cl146 2.29, Cl147 2.30, Cl144 2.31", "Cl143": "Si129 2.08"}, "bader_charges_e": {"O97": -0.7, "Si129": 2.95, "Mo142": 2.35, "Cl143": -0.8}, "moments_muB": {"cell": -0.62, "Mo45": -0.51, "Mo142": 0.17}, "gap_eV": {"r²SCAN+rVV10": 0.01, "HSE06-D3(BJ)": 0.09}, "dipole_e_Å": 0.4}, {"state": "the surface without what leaves", "energy_eV": 0.45, "lengths_Å": {"Mo142–O97": 1.66}, "height_of_its_Mo_above_the_undisturbed_layer's_highest_heavy_atom_Å": 1.0, "other_changes_among_the_surface's_own_bonds": "O23–H98 formed, and O56–H98 parted", "bonded_neighbours_Å": {"O97": "Mo142 1.66", "Mo142": "O97 1.66, Cl145 2.29, Cl146 2.29, Cl144 2.30, Cl147 2.31"}, "bader_charges_e": {"O97": -0.69, "Mo142": 2.35}, "moments_muB": {"cell": -0.61, "Mo45": -0.51, "Mo142": 0.18}, "gap_eV": {"r²SCAN+rVV10": 0.01, "HSE06-D3(BJ)": 0.03}, "dipole_e_Å": 0.49}], "notes_on_the_results": {"doubts": ["Its product is a neutral MoOCl₄ with no bond to the face or the layer, which could desorb. That wasn't calculated, so its rate isn't that of anything's staying, and leaves out any escape before that product falls back.", "The search drew one of the face's own O atoms 4.0 Å up in the products, and the energies include that. No barrier to that was calculated.", "r²SCAN+rVV10 gives the products on the surface a fractional moment (0.62), as when it spreads a charge too widely.", "Bonds that the equation doesn't show have changed in the products on the surface (Mo73–O97 parted), and its energy includes that.", "r²SCAN+rVV10 gives the surface without what leaves a fractional moment (0.61), as when it spreads a charge too widely.", "Bonds that the equation doesn't show have changed in the surface without what leaves (Mo73–O97 parted), and its energy includes that."]}}], "rates": {"celsius": [250, 400, 550], "gas_pressure_Pa": 10, "log10_collisions_with_a_site_per_second": [4.1, 4.1, 4.0], "the_whole_molecule": {"vibrations": "estimated", "entropy_of_adsorption_J_per_mol_K_at_400_C_and_1_bar": -182, "desorption": {"log10_prefactor_per_second_at_400_C": 17.4, "arrhenius_activation_energy_eV_at_400_C": {"r²SCAN+rVV10": 1.05, "rev-vdW-DF2": 0.88, "optB88-vdW": 1.22, "HSE06-D3(BJ)": 1.11}, "log10_rate_constant_per_second": {"r²SCAN+rVV10": [7.3, 9.5, 11.0], "rev-vdW-DF2": [8.8, 10.8, 12.0], "optB88-vdW": [5.6, 8.2, 9.9], "HSE06-D3(BJ)": [6.6, 9.0, 10.5], "spread": [3.2, 2.6, 2.1]}}, "log10_share_of_sites_taken_if_it_did_not_react": {"r²SCAN+rVV10": [-3.1, -5.5, -6.9], "rev-vdW-DF2": [-4.7, -6.7, -7.9], "optB88-vdW": [-1.5, -4.2, -5.8], "HSE06-D3(BJ)": [-2.5, -4.9, -6.5], "spread": [3.2, 2.5, 2.1]}}, "reactions": [{"equation": "O–H* + MoCl₅ → O–MoCl₄* + HCl"}, {"equation": "MoCl₅ → MoCl₄* + Cl*"}, {"equation": "O–[C₃H₉Si]* + MoCl₅ → O–MoCl₄* + [C₃H₉Si]Cl, where the inhibitor's group is in square brackets", "vibrations": "estimated", "over_its_transition_state_from_the_bound_molecule": {"log10_prefactor_per_second_at_400_C": 13.2, "log10_rate_constant_per_second": {"r²SCAN+rVV10": [-15.3, -8.9, -4.9], "rev-vdW-DF2": [-13.7, -7.7, -3.9], "optB88-vdW": [-15.4, -9.0, -5.0], "HSE06-D3(BJ)": [-16.1, -9.6, -5.4], "spread": [2.4, 1.9, 1.5]}}, "log10_rate_per_site_per_second_if_it_were_the_only_reaction": {"r²SCAN+rVV10": [-18.4, -14.4, -11.8], "rev-vdW-DF2": [-18.4, -14.4, -11.8], "optB88-vdW": [-16.9, -13.2, -10.8], "HSE06-D3(BJ)": [-18.5, -14.5, -11.9], "spread": [1.6, 1.3, 1.1]}}]}, "notes_on_the_results": {"doubts": ["D3's coefficients for Mo switch near these structures, by a step of about 0.18 eV for each such atom, so HSE06-D3(BJ)'s values are less sure."]}}, "run_times": ["annealing of the layer with the learned potential PET-MAD and D3(BJ), 2 runs (141 to 153 atoms): 418 to 856 s each on 16 vCPUs (AMD EPYC).", "search for the precursor's poses on the layer with the learned potential PET-MAD and D3(BJ), 2 runs (147 to 159 atoms): 723 to 1,008 s each on 16 vCPUs (AMD EPYC).", "search for the precursor's reaction in the layer with the learned potential PET-MAD and D3(BJ), 6 runs (147 to 159 atoms): 2,742 to 3,907 s each on 16 vCPUs (AMD EPYC).", "r²SCAN+rVV10 relaxation of a molecule in the DFT code, with the learned potential PET-MAD choosing the steps, 4 runs (2 to 14 atoms): 15 to 104 s each on 8 vCPUs (AMD EPYC, Intel Xeon).", "r²SCAN+rVV10 single point of a molecule in the DFT code, with a search for lower electronic states, 4 runs (2 to 14 atoms): 16 to 101 s each on 8 vCPUs (AMD EPYC, Intel Xeon).", "r²SCAN+rVV10 relaxation, with the learned potential PET-MAD choosing the steps, 23 runs (133 to 159 atoms): 25 to 1,914 s each on 16 vCPUs (AMD EPYC, Intel Xeon).", "anneals by molecular dynamics, and relaxations with a learned potential, and not DFT, 9 runs (147 to 159 atoms): 127 to 193 s each on one shared H100.", "r²SCAN+rVV10 single point, with a search for lower electronic states, 18 runs (133 to 159 atoms): 148 to 1,450 s each on 16 vCPUs (AMD EPYC, Intel Xeon).", "r²SCAN+rVV10 held relaxation, with the learned potential PET-MAD choosing the steps, 2 runs (147 to 159 atoms): 2,155 to 2,321 s each on 16 vCPUs (Intel Xeon).", "r²SCAN+rVV10 search for a saddle in the DFT code, with the learned potential PET-MAD choosing the steps, 7 runs (147 to 159 atoms): 723 to 8,025 s each on 16 vCPUs (AMD EPYC, Intel Xeon).", "rev-vdW-DF2 single point, with a search for lower electronic states, 2 runs (141 to 153 atoms): 49 to 113 s each on 16 vCPUs (AMD EPYC, Intel Xeon).", "optB88-vdW single point, with a search for lower electronic states, 2 runs (141 to 153 atoms): 113 to 195 s each on 16 vCPUs (Intel Xeon).", "HSE06-D3(BJ) single point, with a search for lower electronic states, 2 runs (141 to 153 atoms): 22 to 25 s each on one H100.", "rev-vdW-DF2 single point of a molecule in the DFT code, with a search for lower electronic states, 4 runs (2 to 14 atoms): 15 to 35 s each on 8 vCPUs (AMD EPYC).", "optB88-vdW single point of a molecule in the DFT code, with a search for lower electronic states, 4 runs (2 to 14 atoms): 11 to 36 s each on 8 vCPUs (AMD EPYC).", "HSE06-D3(BJ) single point of a molecule in the DFT code, with a search for lower electronic states (6 atoms): 16 s on one H200.", "HSE06-D3(BJ) single point of a molecule in the DFT code, with a search for lower electronic states, 3 runs (2 to 14 atoms): 14 to 44 s each on 8 vCPUs (AMD EPYC).", "rev-vdW-DF2 single points on 8 structures in the DFT code, with a search for lower electronic states, 2 runs (147 to 159 atoms): 1,069 to 2,856 s each on 16 vCPUs (AMD EPYC, Intel Xeon).", "optB88-vdW single points on 8 structures in the DFT code, with a search for lower electronic states, 2 runs (147 to 159 atoms): 1,041 to 1,210 s each on 16 vCPUs (AMD EPYC).", "HSE06-D3(BJ) single points on 8 structures in the DFT code, with a search for lower electronic states, 2 runs (147 to 159 atoms): 6,803 to 25,033 s each on 16 vCPUs (AMD EPYC, Intel Xeon)."]}